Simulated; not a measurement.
{"formula": "Na3PSe4", "space_group": "I-43m", "property": "Seebeck coefficient against doping and temperature", "of": {"carriers": "electrons"}, "method": {"name": "Boltzmann equation at a constant relaxation time, on HSE06's bands with spin–orbit coupling, as our own script fitted them to its levels and r²SCAN's", "program": "The DFT code and BoltzTraP2 26.3.1", "known_error": "In our only tests with gaps over 1 eV in r²SCAN, on three oxides and TiCoSb, whose gaps reach 2.2 eV, it fell short of all 14 measured coefficients, typically by a third."}, "notes": ["BoltzTraP2 interpolated the bands from 35 k-points that symmetry leaves distinct, and misses further points near the edges by about 1 meV.", "Each mass is that of one parabolic band with as many electrons and the same conductivity or Seebeck coefficient.", "While one sign of carrier conducts, the coefficient depends on how the relaxation time changes with energy, and not on its length. The second set of values has scattering in proportion to the density of states, which in doped crystals missed measurements by more, nearly always falling short, and sometimes had the wrong sign.", "The highest power factor is sought among the dopings of 10¹⁷ to 10²¹ per cm³ that give the coefficient the carriers' own sign, and leave the Fermi level within 0.5 eV of the gap.", "Doping only moves the Fermi level in the static crystal's bands, which is crude at 10²¹ per cm³. Phonon drag and polarons are left out, and whether the crystal can be so doped or so heated isn't calculated.", "The remaining notes are on the crystal's structure and ground state.", "The gap in r²SCAN is typically 20 to 30% too narrow, by our tests."], "caution": "Some of these results are doubtful; see the notes after them.", "structure": {"cell": {"a": 7.306}, "sites": [["Na", "6b", 0, 0.5, 0.5], ["P", "2a", 0, 0, 0], ["Se", "8c", 0.1758, 0.1758, 0.1758]], "relaxed_in": "r²SCAN", "starting_structure": "a calculated one from the Materials Project"}, "values": {"net_doping_per_cm3": [1e+18, 1e+19, 1e+20, 1e+21], "seebeck_coefficient_microvolt_per_K": {"300 K": [-406, -215, -69, null], "600 K": [-496, -300, -126, null], "900 K": [-549, -353, -168, null]}, "seebeck_coefficient_with_scattering_by_density_of_states_microvolt_per_K": {"300 K": [-356, -171, -43, null], "600 K": [-446, -252, -86, null], "900 K": [-496, -300, -120, null]}, "conductivity_over_relaxation_time_1e18_per_ohm_m_s": {"300 K": [0.054, 0.54, 5.1, null], "600 K": [0.052, 0.52, 5.0, null], "900 K": [0.05, 0.5, 4.8, null]}, "fermi_level_above_the_conduction_band_bottom_eV": {"300 K": [-0.06, 0.01, 0.15, null], "600 K": [-0.17, -0.04, 0.13, null], "900 K": [-0.3, -0.12, 0.1, null]}, "conductivity_mass_in_electron_masses": {"300 K": [0.52, 0.52, 0.55, null], "600 K": [0.54, 0.54, 0.56, null], "900 K": [0.56, 0.57, 0.59, null]}, "seebeck_mass_in_electron_masses": {"300 K": [0.51, 0.51, 0.51, null], "600 K": [0.51, 0.51, 0.52, null], "900 K": [0.51, 0.52, 0.52, null]}, "highest_power_factor_over_relaxation_time_1e10_W_per_m_K2_s": {"300 K": 2.9, "600 K": 7.9, "900 K": 14}, "doping_at_that_power_factor_per_cm3": {"300 K": 3e+19, "600 K": 8e+19, "900 K": 1e+20}, "seebeck_coefficient_at_that_power_factor_microvolt_per_K": {"300 K": -132, "600 K": -138, "900 K": -142}, "gap_of_these_bands_eV": 2.02}, "ground_state": {"method": "r²SCAN", "program": "dft", "energy_above_hull_meV_per_atom": 0, "magnetic_order": "none"}, "notes_on_the_results": {"notes": ["The bands are r²SCAN's, corrected by a fit to HSE06's own levels at 32 k-points. Near the edges the fit misses a point that is left out of it by about 1 meV, on average.", "The bands have a gap of 2.02 eV, against a gap of 1.47 eV in r²SCAN with spin–orbit coupling.", "Within 0.3 eV of their bottom, the conduction bands have minima at H (one valley). Valleys with a barrier of under 15 meV between them count as one.", "A null Seebeck coefficient at one doping is where the Fermi level would lie over 0.5 eV beyond the gap, which wasn't calculated."]}, "run_times": {"this_property": ["r²SCAN+SOC single point with band energies, 4 runs (8 atoms, 4×4×4 k-mesh): from 17 s (bands at 3 k-points) to 37 s (bands at 16 k-points) on 4 vCPUs (Intel Xeon), summing to 1.8 min.", "r²SCAN+SOC single point with band energies (8 atoms, 4×4×4 k-mesh, bands at 32 k-points): 17 s on 16 vCPUs (Intel Xeon).", "Gaussian-process model of a hybrid's correction to the bands, 3 runs: 1 s each on 4 vCPUs (AMD EPYC), summing to 3 s.", "HSE06+SOC single point with band energies, 2 runs (8 atoms, 3×3×3 k-mesh, light settings): 2.6 min (bands at 10 k-points) and 2.8 min (bands at 18 k-points) on 16 vCPUs (Intel Xeon).", "BoltzTraP2, band interpolation and Boltzmann transport (8 atoms, 8 bands, 35 irreducible k-points): 4 s on 4 vCPUs (AMD EPYC).", "BoltzTraP2, band interpolation and search for valleys (8 atoms, 8 bands, 35 irreducible k-points): 2 s on 4 vCPUs (AMD EPYC).", "Together these used 97 vCPU-minutes."]}}